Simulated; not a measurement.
{"formula": "C6H22N4O16P4Zn4", "space_group": "P-1", "property": "band gap", "method": {"name": "HSE06, without phonons or spin–orbit coupling, but for the values that name the coupling", "program": "dft"}, "notes": ["Coordinates of k are in the reciprocal axes of the conventional cell."], "structure": {"cell": {"a": 8.19, "b": 8.155, "c": 8.943, "alpha": 111.03, "beta": 109.14, "gamma": 104.06}, "sites": [["N", "2i", 0.0409, 0.396, 0.2976], ["N", "2i", 0.2917, 0.78, 0.0882], ["H", "2i", 0.0152, 0.8953, 0.7987], ["H", "2i", 0.0412, 0.203, 0.0682], ["H", "2i", -0.0138, 0.5044, 0.7429], ["H", "2i", 0.0578, 0.3366, 0.5077], ["H", "2i", 0.1721, 0.6915, 0.6299], ["H", "2i", 0.1866, 0.4462, 0.3583], ["H", "2i", 0.1894, 0.7451, 0.1285], ["H", "2i", 0.3057, 0.6571, 0.0165], ["H", "2i", 0.2955, 0.0298, 0.0693], ["H", "2i", 0.3319, 0.8667, 0.9039], ["H", "2i", 0.4175, 0.8745, 0.2079], ["Zn", "2i", 0.208, 0.9726, 0.4663], ["Zn", "2i", 0.4815, 0.4661, 0.2203], ["C", "2i", 0.0212, 0.6021, 0.5634], ["C", "2i", 0.0405, 0.8024, 0.8573], ["C", "2i", 0.249, 0.8781, 0.9781], ["P", "2i", 0.1818, 0.2766, 0.8155], ["P", "2i", 0.4861, 0.7629, 0.5434], ["O", "2i", 0.022, 0.7271, 0.2421], ["O", "2i", 0.1678, 0.0948, 0.6714], ["O", "2i", 0.2554, 0.2797, 0.998], ["O", "2i", 0.3077, 0.4648, 0.8328], ["O", "2i", 0.2965, 0.143, 0.3758], ["O", "2i", 0.3938, 0.6512, 0.3355], ["O", "2i", 0.4121, 0.9204, 0.6001], ["O", "2i", 0.4232, 0.6239, 0.6123]], "relaxed_in": "r²SCAN+rVV10", "starting_structure": "a measured one from the Crystallography Open Database"}, "values": {"band_gap_eV": 6.34, "gap_type": "direct", "valence_top_at": "Γ", "conduction_bottom_at": "Γ", "least_direct_gap_eV": 6.34, "band_gap_with_spin_orbit_eV": 6.34}, "ground_state": {"method": "r²SCAN+rVV10", "program": "dft", "energy_above_hull_meV_per_atom": 71, "band_gap_eV": 4.95, "magnetic_order": "none"}, "notes_on_the_results": {"notes": ["The valence bands are as high at the zone-boundary point k = (0.5, 0, 0), to within 0.01 eV.", "Spin–orbit coupling doesn't change the gap in r²SCAN on this structure, and so is taken not to change HSE06's."], "on_the_method": {"known_error": "In our tests on 19 crystals other than halides to which it gave over 6 eV, HSE06 missed the measured gap, mostly an edge of absorption, by 0.65 eV on average, and was usually too narrow."}}, "run_times": {"this_property": ["HSE06 single point with band energies (56 atoms, 18 k-points, bands at 6 k-points): 57 s on 16 vCPUs (AMD EPYC).", "r²SCAN single point, 2 runs (56 atoms): 10 s (3×3×3 k-mesh) and 28 s (96 k-points) on 16 vCPUs (AMD EPYC).", "r²SCAN single point with band energies, 2 runs (56 atoms, 3×3×3 k-mesh): 22 s (bands at 29 k-points) and 39 s (bands at 120 k-points) on 16 vCPUs (AMD EPYC).", "r²SCAN+SOC single point with band energies (56 atoms, 3×3×3 k-mesh, with a search for the band edges over many further k-points): 59 s on 16 vCPUs (AMD EPYC).", "Together these used 57 vCPU-minutes.", "Of these, the runs added for a study of the band edges with spin–orbit coupling (methods run: r²SCAN, r²SCAN+SOC) used 42 vCPU-minutes.", "A calculation may also rest on runs that weren't added for it."]}}